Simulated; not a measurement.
{"series": "Ions by the loss of NH2 from In(NH2)2X, in the gas", "what_changes": "the ligand X", "about": "These values are gathered from the members' own records, and the series may have further members that aren't given here. A pair of members is compared in the methods that have both. The methods disagree on it if two put it in opposite orders, each by more than any stated margin, and it's otherwise too close to tell if one is within that margin. Signs are counted likewise. A percentage is null where the mean size is within the margin. Agreement between methods doesn't show that they're right.", "quantities": [{"quantity": "the threshold at 0 K of dissociative attachment, with the electron on what is lost, in eV", "methods_and_checks": ["A threshold is the least energy that an electron has to bring for the parts at rest, with no barrier or resonance calculated, and a negative one means that the step gives out energy. Single points in PySCF, in a triple-zeta basis with diffuse functions (quadruple zeta for CCSD(T)), on ωB97X-D3(BJ) structures, with a shared spin–orbit shift and, unless the value is vertical, zero-point energy. A member may never have been made. Each ion has the lowest form that any start reached. Other isomers weren't searched for, and may lie lower. Thresholds of attachment aren't checked against measurements."], "members": [{"member": "e⁻ + InH(NH2)2 → InH(NH2) + NH2⁻ (X = H)", "ωB97M-V": 2.53, "PBE0-D3(BJ)": 2.5, "r²SCAN-D4": 2.39, "B2GP-PLYP-D3(BJ)": 2.5, "CCSD(T)": 2.48}, {"member": "e⁻ + InMe(NH2)2 → InMe(NH2) + NH2⁻ (X = Me)", "ωB97M-V": 2.51, "PBE0-D3(BJ)": 2.47, "r²SCAN-D4": 2.36, "B2GP-PLYP-D3(BJ)": 2.46, "CCSD(T)": 2.46}, {"member": "e⁻ + InF(NH2)2 → InF(NH2) + NH2⁻ (X = F)", "ωB97M-V": 2.33, "PBE0-D3(BJ)": 2.29, "r²SCAN-D4": 2.16, "B2GP-PLYP-D3(BJ)": 2.29, "CCSD(T)": 2.3}, {"member": "e⁻ + InCl(NH2)2 → InCl(NH2) + NH2⁻ (X = Cl)", "ωB97M-V": 2.35, "PBE0-D3(BJ)": 2.31, "r²SCAN-D4": 2.19, "B2GP-PLYP-D3(BJ)": 2.3, "CCSD(T)": 2.32}, {"member": "e⁻ + In(NH2)3 → In(NH2)2 + NH2⁻ (X = NH2, amido)", "ωB97M-V": 2.4, "PBE0-D3(BJ)": 2.35, "r²SCAN-D4": 2.22, "B2GP-PLYP-D3(BJ)": 2.36, "CCSD(T)": 2.37}], "agreement": {"margin": 0.05, "all methods": {"on_each_member's_sign": {"agree": 5, "disagree": 0}, "on_each_pair's_order": {"agree": 7, "disagree": 0, "too_close_to_tell": 3}}, "PBE0-D3(BJ) against ωB97M-V": {"on_each_member's_sign": {"agree": 5, "disagree": 0}, "on_each_pair's_order": {"agree": 7, "disagree": 0, "too_close_to_tell": 3}, "mean_difference": -0.04, "mean_absolute_difference_as_percent_of_the_mean_size": 1.7, "mean_absolute_difference_in_changes_between_members_as_percent_of_their_mean_size": 7.1}, "r²SCAN-D4 against ωB97M-V": {"on_each_member's_sign": {"agree": 5, "disagree": 0}, "on_each_pair's_order": {"agree": 7, "disagree": 0, "too_close_to_tell": 3}, "mean_difference": -0.16, "mean_absolute_difference_as_percent_of_the_mean_size": 6.6, "mean_absolute_difference_in_changes_between_members_as_percent_of_their_mean_size": 17.9}, "B2GP-PLYP-D3(BJ) against ωB97M-V": {"on_each_member's_sign": {"agree": 5, "disagree": 0}, "on_each_pair's_order": {"agree": 7, "disagree": 0, "too_close_to_tell": 3}, "mean_difference": -0.042, "mean_absolute_difference_as_percent_of_the_mean_size": 1.7, "mean_absolute_difference_in_changes_between_members_as_percent_of_their_mean_size": 8.9}, "CCSD(T) against ωB97M-V": {"on_each_member's_sign": {"agree": 5, "disagree": 0}, "on_each_pair's_order": {"agree": 7, "disagree": 0, "too_close_to_tell": 3}, "mean_difference": -0.038, "mean_absolute_difference_as_percent_of_the_mean_size": 1.6, "mean_absolute_difference_in_changes_between_members_as_percent_of_their_mean_size": 10.7}}}, {"quantity": "the threshold at 0 K of dissociative ionisation, in eV", "methods_and_checks": ["A threshold is the least energy that an electron has to bring for the parts at rest, with no barrier or resonance calculated, and a negative one means that the step gives out energy. Single points in PySCF, in a triple-zeta basis with diffuse functions (quadruple zeta for CCSD(T)), on ωB97X-D3(BJ) structures, with a shared spin–orbit shift and, unless the value is vertical, zero-point energy. A member may never have been made. Each ion has the lowest form that any start reached. Other isomers weren't searched for, and may lie lower. The check that follows covers only the members that are marked as within it. On 16 measured thresholds of dissociative ionisation (of halomethanes, three hydrides and three carbonyls), ωB97M-V is off by a mean of 0.25 eV (2.1%), which passes the limit of 3% that was set beforehand, as do its trends."], "members": [{"member": "e⁻ + InH(NH2)2 → InH(NH2)⁺ + NH2 + 2 e⁻ (X = H)", "note": "InH(NH2)⁺ keeps 1 imaginary mode, of up to 73i cm⁻¹, which pushing the atoms that way didn't remove.", "ωB97M-V": 9.79, "PBE0-D3(BJ)": 9.67, "r²SCAN-D4": 9.66, "B2GP-PLYP-D3(BJ)": 9.75, "CCSD(T)": 9.86}, {"member": "e⁻ + InMe(NH2)2 → InMe(NH2)⁺ + NH2 + 2 e⁻ (X = Me)", "ωB97M-V": 9.38, "PBE0-D3(BJ)": 9.22, "r²SCAN-D4": 9.2, "B2GP-PLYP-D3(BJ)": 9.31, "CCSD(T)": 9.44}, {"member": "e⁻ + InF(NH2)2 → InF(NH2)⁺ + NH2 + 2 e⁻ (X = F)", "ωB97M-V": 10.74, "PBE0-D3(BJ)": 10.59, "r²SCAN-D4": 10.55, "B2GP-PLYP-D3(BJ)": 10.71, "CCSD(T)": 10.79}, {"member": "e⁻ + InCl(NH2)2 → InCl(NH2)⁺ + NH2 + 2 e⁻ (X = Cl)", "ωB97M-V": 10.43, "PBE0-D3(BJ)": 10.28, "r²SCAN-D4": 10.27, "B2GP-PLYP-D3(BJ)": 10.38, "CCSD(T)": 10.48}, {"member": "e⁻ + In(NH2)3 → In(NH2)2⁺ + NH2 + 2 e⁻ (X = NH2, amido)", "ωB97M-V": 9.71, "PBE0-D3(BJ)": 9.55, "r²SCAN-D4": 9.53, "B2GP-PLYP-D3(BJ)": 9.66, "CCSD(T)": 9.78}], "agreement": {"margin": 0.05, "all methods": {"on_each_member's_sign": {"agree": 5, "disagree": 0}, "on_each_pair's_order": {"agree": 10, "disagree": 0}}, "PBE0-D3(BJ) against ωB97M-V": {"on_each_member's_sign": {"agree": 5, "disagree": 0}, "on_each_pair's_order": {"agree": 10, "disagree": 0}, "mean_difference": -0.148, "mean_absolute_difference_as_percent_of_the_mean_size": 1.5, "mean_absolute_difference_in_changes_between_members_as_percent_of_their_mean_size": 2.6}, "r²SCAN-D4 against ωB97M-V": {"on_each_member's_sign": {"agree": 5, "disagree": 0}, "on_each_pair's_order": {"agree": 10, "disagree": 0}, "mean_difference": -0.168, "mean_absolute_difference_as_percent_of_the_mean_size": 1.7, "mean_absolute_difference_in_changes_between_members_as_percent_of_their_mean_size": 4.1}, "B2GP-PLYP-D3(BJ) against ωB97M-V": {"on_each_member's_sign": {"agree": 5, "disagree": 0}, "on_each_pair's_order": {"agree": 10, "disagree": 0}, "mean_difference": -0.048, "mean_absolute_difference_as_percent_of_the_mean_size": 0.5, "mean_absolute_difference_in_changes_between_members_as_percent_of_their_mean_size": 2.6}, "CCSD(T) against ωB97M-V": {"on_each_member's_sign": {"agree": 5, "disagree": 0}, "on_each_pair's_order": {"agree": 10, "disagree": 0}, "mean_difference": 0.06, "mean_absolute_difference_as_percent_of_the_mean_size": 0.6, "mean_absolute_difference_in_changes_between_members_as_percent_of_their_mean_size": 1.7}}}, {"quantity": "the threshold at 0 K of dissociative attachment, with the electron on what remains, in eV", "methods_and_checks": ["A threshold is the least energy that an electron has to bring for the parts at rest, with no barrier or resonance calculated, and a negative one means that the step gives out energy. Single points in PySCF, in a triple-zeta basis with diffuse functions (quadruple zeta for CCSD(T)), on ωB97X-D3(BJ) structures, with a shared spin–orbit shift and, unless the value is vertical, zero-point energy. A member may never have been made. Each ion has the lowest form that any start reached. Other isomers weren't searched for, and may lie lower. Thresholds of attachment aren't checked against measurements."], "members": [{"member": "e⁻ + InH(NH2)2 → InH(NH2)⁻ + NH2 (X = H)", "note": "InH(NH2)⁻ keeps 1 imaginary mode, of up to 91i cm⁻¹, which pushing the atoms that way didn't remove.", "ωB97M-V": 1.67, "PBE0-D3(BJ)": 1.59, "r²SCAN-D4": 1.48, "B2GP-PLYP-D3(BJ)": 1.64, "CCSD(T)": 1.63}, {"member": "e⁻ + InMe(NH2)2 → InMe(NH2)⁻ + NH2 (X = Me)", "note": "InMe(NH2)⁻ keeps 1 imaginary mode, of up to 123i cm⁻¹, which pushing the atoms that way didn't remove.", "ωB97M-V": 1.69, "PBE0-D3(BJ)": 1.62, "r²SCAN-D4": 1.48, "B2GP-PLYP-D3(BJ)": 1.62, "CCSD(T)": 1.63}, {"member": "e⁻ + InF(NH2)2 → InF(NH2)⁻ + NH2 (X = F)", "ωB97M-V": 0.6, "PBE0-D3(BJ)": 0.55, "r²SCAN-D4": 0.43, "B2GP-PLYP-D3(BJ)": 0.52, "CCSD(T)": 0.57}, {"member": "e⁻ + InCl(NH2)2 → InCl(NH2)⁻ + NH2 (X = Cl)", "ωB97M-V": 0.45, "PBE0-D3(BJ)": 0.39, "r²SCAN-D4": 0.28, "B2GP-PLYP-D3(BJ)": 0.36, "CCSD(T)": 0.42}, {"member": "e⁻ + In(NH2)3 → In(NH2)2⁻ + NH2 (X = NH2, amido)", "ωB97M-V": 1.27, "PBE0-D3(BJ)": 1.2, "r²SCAN-D4": 1.05, "B2GP-PLYP-D3(BJ)": 1.18, "CCSD(T)": 1.21}], "agreement": {"margin": 0.05, "all methods": {"on_each_member's_sign": {"agree": 5, "disagree": 0}, "on_each_pair's_order": {"agree": 9, "disagree": 0, "too_close_to_tell": 1}}, "PBE0-D3(BJ) against ωB97M-V": {"on_each_member's_sign": {"agree": 5, "disagree": 0}, "on_each_pair's_order": {"agree": 9, "disagree": 0, "too_close_to_tell": 1}, "mean_difference": -0.066, "mean_absolute_difference_as_percent_of_the_mean_size": 5.8, "mean_absolute_difference_in_changes_between_members_as_percent_of_their_mean_size": 2.0}, "r²SCAN-D4 against ωB97M-V": {"on_each_member's_sign": {"agree": 5, "disagree": 0}, "on_each_pair's_order": {"agree": 9, "disagree": 0, "too_close_to_tell": 1}, "mean_difference": -0.192, "mean_absolute_difference_as_percent_of_the_mean_size": 16.9, "mean_absolute_difference_in_changes_between_members_as_percent_of_their_mean_size": 3.9}, "B2GP-PLYP-D3(BJ) against ωB97M-V": {"on_each_member's_sign": {"agree": 5, "disagree": 0}, "on_each_pair's_order": {"agree": 9, "disagree": 0, "too_close_to_tell": 1}, "mean_difference": -0.072, "mean_absolute_difference_as_percent_of_the_mean_size": 6.3, "mean_absolute_difference_in_changes_between_members_as_percent_of_their_mean_size": 3.9}, "CCSD(T) against ωB97M-V": {"on_each_member's_sign": {"agree": 5, "disagree": 0}, "on_each_pair's_order": {"agree": 9, "disagree": 0, "too_close_to_tell": 1}, "mean_difference": -0.044, "mean_absolute_difference_as_percent_of_the_mean_size": 3.9, "mean_absolute_difference_in_changes_between_members_as_percent_of_their_mean_size": 2.5}}}]}